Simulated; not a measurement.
{"fragment": "CC(C)O", "formula": "C3O", "face": "Mo(110)", "about": "Part of a network of reactions for the thermal atomic layer deposition of Mo on itself. The slab was cut from the crystal at rev-vdW-DF2's lattice (a = 3.149 Å), and is 6.7 Å thick, with its lowest 50% of atoms held. In rev-vdW-DF2's tests of this slab with Cl, CO and an adatom, a finer k-mesh than the energies' moved an energy of adsorption by up to 0.03 eV (1.5%), a wider cell (where the site was the same) by 0.02 eV (0.8%), and more held layers by 0.02 eV (0.9%), where the percentages are of those energies' mean size. ", "method": "Plane-wave PAW DFT. rev-vdW-DF2 made the structures and vibrations, from starts that learned potentials proposed, and r²SCAN+rVV10, optB88-vdW and RPBE are single points on those structures. optB88-vdW is close kin to rev-vdW-DF2, so their agreement shows little, and RPBE has no dispersion, so it binds large fragments too weakly. A star marks what is adsorbed. Each fragment is alone in its cell on a clean face, where a film that grows is crowded and rough. Energies are electronic, with no zero-point energy unless they say so. The slab is Mo64, with its lowest 32 atoms held, in a cell of 1.12 nm² by 22.5 Å, with a dipole correction. Its k-mesh is 2×2 shifted for structures and 3×3 for energies, which are extrapolated from a Gaussian smearing of 0.2 eV. Each energy had a search for lower electronic states. rev-vdW-DF2's also tested for a magnet, and the other methods have spin only where it found one. Free molecules and solids were relaxed in rev-vdW-DF2 too, in cells and meshes of their own, and each method has one cutoff for them and the slab. Atoms count as bonded within 1.22 times the sum of their covalent radii plus 0.1 Å, and hollows of different stacking aren't told apart. Wavenumbers are with the slab held still, so by the reduced mass the stretch of a bond to one of its atoms is too low, by up to about half where that atom is much the lighter.", "search": "The learned potential PET-MAD relaxed 112 starts, which were made by docking it at random sites. It then tried 64 changes to the lowest. Another learned potential relaxed 144 more starts. DFT relaxed 4 of the proposed structures.", "known_errors": ["Against 9 binding energies of H, O and small molecules on Ru, Rh and Ir, derived from measurements, the mean absolute error was 0.33 eV (29% of the mean size) in rev-vdW-DF2, 0.49 (43%) in r²SCAN+rVV10, 0.33 (29%) in optB88-vdW and 0.29 (25%) in RPBE. In rev-vdW-DF2, all of them were too strong. RPBE's error is mostly that of NH₃ and two alkanes, which it binds too weakly or not at all. In rev-vdW-DF2, 7 differences between them of over 0.2 eV (0.61 on average) were 25% off, and 100% had the right sign. So rev-vdW-DF2 missed our pass mark (0.2 eV and 25%, with differences under 50% off and 85% right in sign). Trends between faces are barely tested. No measured case had a halogen, a precursor or a large ligand, or was on Mo or a compound.", "No measured case had B, Si, P, a bare cluster or a C–C scission, and the error in an energy of formation grows with each atom.", "A random 75 early fragments were searched again, about three times as hard and from another seed. In rev-vdW-DF2 that found a state over 0.1 eV lower (3% of a mean formation energy) in 6 of them, by at most 0.8 eV. The larger ones among them had had about 50 to 65 starts on PET-MAD, where later ones have 112."], "first_starts_that_became_something_else_on_PET-MAD": {"CCC* + O*": 27, "CCCO*": 8, "cyclo[C(O)CC]*": 2}, "formation_energy_eV": {"reaction": "3 CH4(g) + H2O(g) → CC(C)O* + 7 H2(g)", "rev-vdW-DF2": 3.51, "r²SCAN+rVV10": 3.9, "optB88-vdW": 3.54, "RPBE": 4.8, "range": "1.29 eV, 33% of their mean size (0.39 eV without RPBE)", "signs": "agree"}, "in_rev-vdW-DF2": {"bonded": "C to 3 Mo (×3); O to 2 Mo", "bonds_to_the_slab_Å": {"C1–Mo(s)": [2.07, 2.18, 2.25], "C2–Mo(s)": [2.35, 2.43, 2.58], "C3–Mo(s)": [2.07, 2.12, 2.23], "O4–Mo(s)": [2.12, 2.24]}, "own_bonds_Å": {"C1–C2": 1.45, "C2–C3": 1.44, "C2–O4": 1.41}, "bader_charge_e": -2.26, "bader_charges_e": {"C1": -0.8, "C2": 0.37, "C3": -0.81, "O4": -1.02}, "work_function_eV": {"clean": 4.84, "with_it": 5.06}, "d_band_centre_of_the_bonded_atoms_when_clean_eV": -0.21, "largest_move_of_a_slab_atom_Å": 0.23, "wavenumbers_cm-1": "217 267 340 369 464 477 545 602 650 862 1025 1124", "poses_and_their_eV_above_it_on_the_structures_mesh": [["C to 3 Mo (×3); O to 2 Mo", 0.0], ["C to 3 Mo (×2); C to 2 Mo", 0.44]], "structure_Å": "C1 0.00 0.00 1.40; C2 0.00 1.41 1.74; C3 -1.04 2.35 1.39; O4 1.27 2.02 1.76; Mo(s) -1.40 0.83 -0.05; Mo(s) -0.31 -1.65 0.19; Mo(s) 1.66 0.76 0.09; Mo(s) 0.50 3.38 0.16; Mo(s) -2.25 3.44 0.12"}, "doubts": ["Some of these results are doubtful; see the notes after them."], "notes_on_the_results": {"doubts": ["In DFT 2 of its 4 starts didn't stay whole, and the lowest of those became CCC* + O*, so this minimum may be a high and short-lived one, whose energy is no guide to how strongly the face binds it."]}, "run_times": ["a search for a fragment's poses with the learned potential PET-MAD (68 atoms): 274 s on 16 vCPUs (AMD EPYC).", "relaxations with a learned potential, and not DFT (68 atoms): 14 s on one shared H100.", "rev-vdW-DF2 relaxation of a slab, 5 runs (64 to 68 atoms): 29 to 540 s each on 16 vCPUs (AMD EPYC, Intel Xeon).", "rev-vdW-DF2 single point on a slab, with a search for lower electronic states, 3 runs (64 to 68 atoms): 19 to 299 s each on 16 vCPUs (AMD EPYC).", "r²SCAN+rVV10 single point on a slab, with a search for lower electronic states, 2 runs (64 to 68 atoms): 123 to 356 s each on 16 vCPUs (AMD EPYC, Intel Xeon).", "optB88-vdW single point on a slab, with a search for lower electronic states, 2 runs (64 to 68 atoms): 37 to 47 s each on 16 vCPUs (AMD EPYC).", "RPBE single point on a slab, with a search for lower electronic states, 2 runs (64 to 68 atoms): 32 to 60 s each on 16 vCPUs (AMD EPYC, Intel Xeon).", "rev-vdW-DF2 force constants of an adsorbate by finite differences in the DFT code (68 atoms): 715 s on 16 vCPUs (Intel Xeon)."]}